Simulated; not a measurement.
{"formula": "RuNb3(PO4)6", "space_group": "R3", "property": "band gap and magnetic moments under pressure", "method": {"name": "r²SCAN, from cells of slightly less and more volume with the shape and atoms relaxed, at 0 K", "program": "dft", "known_error": "In our tests of r²SCAN on nine mostly stiff crystals without moments, the gap's dE/d ln V was on average 1.0 eV from the measured one and its dE/dP 7 meV per GPa, though a soft crystal's error per GPa can be many times that, and those tests say nothing of a magnet's slopes."}, "notes": ["The remaining notes are on the crystal's structure and ground state.", "r²SCAN can choose the wrong magnetic order, or give one to a crystal that really has none."], "caution": "Some of these results are doubtful; see the notes after them.", "structure": {"cell": {"a": 8.594, "c": 22.335}, "sites": [["Ru", "3a", 0, 0, 0.0022], ["Nb", "3a", 0, 0, 0.2174], ["Nb", "3a", 0, 0, 0.4993], ["Nb", "3a", 0, 0, 0.714], ["P", "9b", 0.005, 0.2806, 0.1055], ["P", "9b", 0.0049, 0.7183, 0.6084], ["O", "9b", 0.0055, 0.8185, 0.5511], ["O", "9b", 0.0045, 0.8158, 0.2666], ["O", "9b", 0.0574, 0.2156, 0.7606], ["O", "9b", 0.0716, 0.2184, 0.0538], ["O", "9b", 0.1461, 0.4788, 0.1172], ["O", "9b", 0.1585, 0.4737, 0.8302], ["O", "9b", 0.1799, 0.7188, 0.3278], ["O", "9b", 0.1862, 0.7374, 0.6161]], "relaxed_in": "r²SCAN", "starting_structure": "a guess, made by putting other elements into another crystal's structure, and relaxing or resizing it with learned potentials"}, "values": {"gap_slope_with_pressure_meV_per_GPa": 10.4, "gap_slope_with_log_volume_eV": -0.64, "least_direct_gap_slope_with_log_volume_eV": -0.66, "log_moment_slope_with_log_volume": null, "hydrostatic_bulk_modulus_GPa": 60.9}, "ground_state": {"method": "r²SCAN", "program": "dft", "energy_above_hull_meV_per_atom": 0, "band_gap_eV": 0.74, "magnetic_order": "ferromagnetic", "kind_of_order_is_decided_in_this_method": false}, "notes_on_the_results": {"notes": ["Those differ slightly, which adds to the error of any difference between the runs, and can by itself fail a check.", "With 2% less and more volume (steps of 0.02 in ln V), and the shape and atoms relaxed, in the same magnetic order, the pressure changes by +1.16 and −1.27 GPa, which is a bulk modulus of 60.9 GPa. Each 1% of volume changes a by 0.27% and c by 0.47%.", "The r²SCAN gap changes by +11 meV when squeezed and by −14 meV when stretched, so dE/d ln V is −0.64 eV and dE/dP is 10.4 meV per GPa.", "The least direct gap changes by +12 meV when squeezed and by −14 meV when stretched, so its dE/d ln V is −0.66 eV and its dE/dP is 10.8 meV per GPa.", "The moments are too weak for a slope, at 0.034 μB per atom. From the squeezed cell to the stretched one, the integral of the spin density's size is 0.034, 0.034 and 0.034 μB per atom.", "Its elastic constants didn't settle whether the structure is mechanically stable, and these results are for it with its symmetry kept.", "A slope of under 1 eV in the volume is within the method's error, so even its sign is unsure.", "The remaining notes are on the crystal's structure and ground state.", "The magnetic order is undecided, since the lowest states are too close to rank with confidence. The spins lie 8.6 Å or more apart and hardly couple, so they would be paramagnetic at all but the lowest temperatures.", "Without a U, the gap in r²SCAN of a compound with moments on an open d shell can be several times too narrow.", "The ground state leaves out spin–orbit coupling, which is strong on Ru, and can change or remove the moments, and with them the order and any gap."]}, "run_times": {"this_property": ["r²SCAN relaxation in a fixed cell, 5 runs (34 atoms, 98 k-points, spin-polarised): from 44 s (4 steps) to 2.0 min (7 steps) on 16 vCPUs (AMD EPYC), summing to 7.8 min.", "r²SCAN relaxation in a fixed cell, 2 runs (34 atoms, 98 k-points, spin-polarised, 4 steps): 2.9 to 3.3 min each on 16 vCPUs (AMD EPYC).", "r²SCAN single point with band energies, 2 runs (34 atoms, 98 k-points, bands at 33 k-points, spin-polarised): 45 to 47 s each on 16 vCPUs (AMD EPYC).", "r²SCAN single point with band energies (34 atoms, 98 k-points, bands at 33 k-points, spin-polarised): 86 s on 16 vCPUs (AMD EPYC).", "Together these used 4.5 vCPU-hours."]}}